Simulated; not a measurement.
{"formula": "Ti3AlC2", "space_group": "P6_3/mmc", "property": "the elastic constants, and the bulk, shear and Young's moduli", "method": {"name": "small strains, starting from the crystal as relaxed in r²SCAN+rVV10", "program": "our DFT code", "run_in": "r²SCAN+rVV10", "as_run": ["Our DFT code strained the relaxed crystal, in r²SCAN+rVV10."], "in_general": "The cell is strained slightly along each independent direction, its atoms are relaxed, and the elastic constants are read from the stresses, in the ground state's own method and magnetic order. The moduli are Hill's means for a dense polycrystal at 0 K. They say how a perfect crystal gives at first, and nothing of when it yields or breaks. Our DFT code, VASP or ABINIT gives the forces and stresses, and our own scripts fit the constants to them. Outside our DFT code they also relax the atoms, and they correct VASP's stress for its cutoff."}, "notes": ["Our DFT code strained the relaxed crystal, in r²SCAN+rVV10."], "structure": {"cell": {"a": 3.064, "c": 18.594}, "sites": [["Ti", "2a", 0, 0, 0], ["Ti", "4f", "1/3", "2/3", 0.1273], ["Al", "2b", 0, 0, 0.25], ["C", "4f", "1/3", "2/3", 0.5694]], "relaxed_in": "r²SCAN+rVV10", "starting_structure": "a calculated one from the Materials Project"}, "values": {"bulk_modulus_in_GPa": 171, "shear_modulus_in_GPa": 140, "Young's_modulus_in_GPa": 331}, "notes_on_the_results": {"notes": ["Elastic constants in GPa (atoms relaxed under strains of about 2%, x along a and y in the plane of a and b): C₁₁ = 385, C₁₂ = 81.2, C₁₃ = 72.9, C₃₃ = 324, C₄₄ = 132.", "A polycrystal, by Hill's mean: bulk modulus 171 GPa, shear modulus 140 GPa, Young's modulus 331 GPa, Poisson's ratio 0.18."]}, "run_times": {"this_calculation": ["Our DFT code, r²SCAN+rVV10 relaxation in a fixed cell for the elastic constants, 4 runs (12 atoms, 1,936 k-points): from 28 s to 1.7 min (both of those: 5 steps) on 16 vCPUs (AMD EPYC), summing to 4.5 min."]}}